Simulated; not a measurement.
{"formula": "La2Th", "space_group": "I4/mmm", "property": "electric field gradients and quadrupole couplings", "method": {"name": "r²SCAN", "program": "dft", "known_error": "In our tests on 74 crystals, 83 quadrupole couplings of various elements lay typically 10% from the measured ones, and within 25% four times in five, though small ones can be far off."}, "notes": ["The gradients are for atoms at rest. Vzz is the tensor's principal value of largest size. A coupling is the size of eQVzz/h, for the isotope's tabulated quadrupole moment Q (Stone, IAEA, INDC(NDS)-0833, 2021).", "Spin–orbit coupling is left out, which can move the gradients at and beside Th. In our tests it moved some heavy elements' by next to nothing, and Bi's in Bi₂Se₃ by over half.", "We haven't compared a gradient at Th with measurement, so the known error doesn't cover it."], "caution": "Some of these results are doubtful; see the notes after them.", "structure": {"cell": {"a": 3.618, "c": 16.181}, "sites": [["La", "4e", 0, 0, 0.3477], ["Th", "2a", 0, 0, 0]], "relaxed_in": "r²SCAN", "starting_structure": "a calculated one from the Alexandria database"}, "values": {"sites": {"La": {"Vzz_1e21_V_per_m2": -4.94, "asymmetry": 0.0, "Vzz_axis": "along c", "isotope": "139La", "quadrupole_coupling_size_MHz": 24.6, "highest_NQR_line_MHz": 5.27}, "Th": {"Vzz_1e21_V_per_m2": 16.0, "asymmetry": 0.0, "isotope": "229Th", "quadrupole_coupling_size_MHz": 1204, "highest_NQR_line_MHz": 361}}}, "ground_state": {"method": "r²SCAN", "program": "dft", "energy_above_hull_meV_per_atom": 0, "magnetic_order": "none"}, "notes_on_the_results": {"notes": ["At Th, a coarser mesh of k-points may change the gradient by up to a quarter, or by 0.04 × 10²¹ V/m² where it is small."]}, "run_times": {"this_property": ["r²SCAN single point with electric field gradients (3 atoms, 11,979 k-points): 25 s on 16 vCPUs (Intel Xeon).", "r²SCAN single point with electric field gradients (3 atoms, 3,888 k-points): 29 s on 4 vCPUs (Intel Xeon).", "Together these used 8.6 vCPU-minutes."]}}